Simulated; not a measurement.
{"material": "amorphous GaScO₃ on InAs", "family": "amorphous insulators on silicon, germanium and other cubic channels", "design": {"channel": "InAs", "host": "Sc", "guest": "Ga", "share": 0.5, "nitrogen": 0}, "what": "one cell of amorphous GaScO₃", "formula": "Ga23Sc23O69", "method": "Quenched from the melt with the learned potential PET-MAD, which also gave the vibrations, and relaxed with its cell in r²SCAN (our DFT code). The gap with vibrations is from one snapshot, so its difference from the gap at rest is noisy. A gap is at Γ. It passes over one filled level for every 20 anions, and up to as many empty ones that are spread over fewer than ten atoms. The optical permittivity is from r²SCAN in VASP.", "check_against_measurements": {"summary": "This method failed its check, against internal photoemission from one group on 12 channels and photoemission from seven groups on silicon. Between channels, a change in the insulator's conduction edge over the channel's valence edge was 0.68 eV off (root mean square), where 0.5 was allowed and predicting no change gives 0.70. A change of insulator was 0.69 eV off for electrons, against 0.64, and 0.87 for holes, against 0.92. Without silica, both were about twice as far off as predicting no change. Against internal photoemission, the conduction edges of insulators other than silica lay 0.5 eV too low on silicon, on average, and 0.5 eV too high on germanium. Barriers for holes were 0.7 eV too high on average, and Al₂O₃'s and HfO₂'s on silicon 0.9 to 2.3 eV too high. Nine of the alloy channels weren't compared, SiGe among them. The channel's gap, which the barrier for electrons subtracts, is unchecked, as are the density, the permittivity and the bonds.", "properties": {}}, "caveats": ["By our own rule, a cell is partly crystallised if its cations' strongest Bragg peak is over half a perfect crystal's. Glassy ones have 0.15 to 0.4 of it, and some lie between.", "The hybrid's gaps of these glasses can miss those of real films by about 2 eV either way. Silica's is 9.9 eV against a measured 8.9 (Afanas'ev and Stesmans, 2000)."], "quench_ps": 15.0, "partly_crystallised": false, "density_g_cm3": 4.067, "optical_permittivity_zz": 3.578, "gap_ev": {"r2scan": 3.593, "hse06": 4.684, "dielectric_dependent_pbe0": 5.708, "dielectric_dependent_pbe0_with_vibrations": 5.435}, "cations": {"Ga": {"anions_around": 4.174, "median_bond_angstrom": 1.865}, "Sc": {"anions_around": 5.739, "median_bond_angstrom": 2.105}}, "largest_force_left_ev_angstrom": 0.05, "structure_from_learned_potential": {"lattice_angstrom": [[11.537, 0.0, 0.0], [0.0, 11.537, 0.0], [0.0, 0.0, 11.537]], "sites_fractional": [["O", 0.0068, 0.1401, 0.1232], ["Ga", 0.4314, 0.0904, 0.5034], ["O", 0.8394, 0.2352, 0.4998], ["O", 0.1039, 0.6043, 0.3481], ["Ga", 0.7421, 0.2495, 0.6418], ["O", 0.7842, 0.8652, 0.9129], ["Sc", 0.7057, 0.9693, 0.5064], ["Sc", 0.0318, 0.9899, 0.0274], ["Sc", 0.551, 0.7429, 0.1633], ["O", 0.8487, 0.6927, 0.0428], ["O", 0.2974, 0.6932, 0.922], ["Ga", 0.9441, 0.2876, 0.1094], ["O", 0.3391, 0.2164, 0.5349], ["Sc", 0.9097, 0.7336, 0.8739], ["O", 0.2107, 0.4516, 0.9018], ["Sc", 0.899, 0.7845, 0.5943], ["Ga", 0.2202, 0.7322, 0.645], ["Sc", 0.2232, 0.2908, 0.4366], ["O", 0.4197, 0.9265, 0.9597], ["Sc", 0.4786, 0.3735, 0.779], ["O", 0.127, 0.0194, 0.6414], ["O", 0.2329, 0.4551, 0.477], ["O", 0.6209, 0.1716, 0.158], ["O", 0.9407, 0.0498, 0.8936], ["O", 0.4248, 0.0535, 0.6617], ["Sc", 0.0738, 0.5238, 0.5159], ["O", 0.1984, 0.5772, 0.6649], ["O", 0.4065, 0.0779, 0.1814], ["Sc", 0.8889, 0.9254, 0.3365], ["O", 0.7338, 0.9927, 0.3331], ["O", 0.8807, 0.5592, 0.2579], ["Sc", 0.3677, 0.5421, 0.5379], ["O", 0.9615, 0.8652, 0.7477], ["O", 0.2851, 0.4654, 0.1646], ["O", 0.8893, 0.9791, 0.5303], ["O", 0.2006, 0.6678, 0.1204], ["O", 0.2349, 0.8413, 0.758], ["Ga", 0.783, 0.5891, 0.1403], ["Sc", 0.221, 0.3122, 0.1681], ["O", 0.9141, 0.9167, 0.1583], ["O", 0.1441, 0.2239, 0.2981], ["Ga", 0.5596, 0.1026, 0.7268], ["Ga", 0.146, 0.7142, 0.9807], ["O", 0.0973, 0.7815, 0.5529], ["Ga", 0.2257, 0.2943, 0.8885], ["Ga", 0.3651, 0.8192, 0.8513], ["Sc", 0.5972, 0.8732, 0.9206], ["O", 0.2341, 0.8313, 0.3348], ["O", 0.5533, 0.87, 0.5017], ["O", 0.6425, 0.0185, 0.8316], ["O", 0.468, 0.5878, 0.1325], ["Ga", 0.6831, 0.3221, 0.1619], ["O", 0.6648, 0.1069, 0.5999], ["O", 0.6831, 0.6716, 0.242], ["Sc", 0.235, 0.1664, 0.669], ["Ga", 0.6172, 0.4795, 0.5371], ["O", 0.8997, 0.3021, 0.9607], ["O", 0.655, 0.6375, 0.5347], ["O", 0.909, 0.6031, 0.5271], ["O", 0.326, 0.9835, 0.4352], ["Ga", 0.8007, 0.8444, 0.0755], ["Ga", 0.0234, 0.494, 0.2672], ["O", 0.5084, 0.7952, 0.7854], ["Ga", 0.9576, 0.2061, 0.8528], ["Ga", 0.5736, 0.5462, 0.0114], ["O", 0.1954, 0.9948, 0.1561], ["O", 0.3481, 0.3024, 0.2977], ["O", 0.046, 0.8322, 0.9603], ["O", 0.9974, 0.4044, 0.4026], ["Sc", 0.4092, 0.804, 0.4231], ["O", 0.8371, 0.7903, 0.4234], ["Sc", 0.5913, 0.7646, 0.634], ["O", 0.7285, 0.4521, 0.4125], ["Sc", 0.3241, 0.5468, 0.0207], ["Ga", 0.2226, 0.68, 0.2773], ["O", 0.6486, 0.8935, 0.1069], ["Sc", 0.5973, 0.0161, 0.2312], ["O", 0.488, 0.4676, 0.44], ["O", 0.6029, 0.2575, 0.7476], ["O", 0.7027, 0.4659, 0.0698], ["Ga", 0.1124, 0.5142, 0.7898], ["O", 0.6012, 0.7027, 0.9945], ["Ga", 0.0939, 0.0892, 0.2457], ["Ga", 0.1036, 0.939, 0.7853], ["O", 0.7379, 0.4156, 0.6443], ["Ga", 0.4787, 0.2176, 0.2581], ["O", 0.5274, 0.1163, 0.3787], ["Ga", 0.8459, 0.3491, 0.3898], ["O", 0.0048, 0.4551, 0.6857], ["O", 0.1779, 0.0144, 0.9114], ["O", 0.8678, 0.1696, 0.7185], ["O", 0.5474, 0.3652, 0.2255], ["Sc", 0.3088, 0.0505, 0.0217], ["O", 0.0579, 0.3946, 0.1488], ["O", 0.1083, 0.2301, 0.8031], ["Sc", 0.8122, 0.9818, 0.7818], ["O", 0.4677, 0.466, 0.9282], ["O", 0.2692, 0.2245, 0.0244], ["O", 0.3654, 0.6405, 0.3494], ["O", 0.0467, 0.0076, 0.3715], ["Sc", 0.9682, 0.1332, 0.566], ["O", 0.0508, 0.6249, 0.8836], ["O", 0.8298, 0.3085, 0.2261], ["Ga", 0.3238, 0.9598, 0.2633], ["O", 0.1131, 0.2263, 0.5563], ["O", 0.8404, 0.6576, 0.7381], ["Ga", 0.8591, 0.5208, 0.6611], ["O", 0.4906, 0.4893, 0.6572], ["O", 0.3391, 0.2693, 0.779], ["O", 0.3656, 0.7224, 0.5735], ["Sc", 0.4246, 0.477, 0.2772], ["O", 0.4639, 0.8671, 0.26], ["Sc", 0.1547, 0.9274, 0.4809], ["Sc", 0.7771, 0.6269, 0.397], ["O", 0.7369, 0.8617, 0.6534]]}, "structure_after_r2scan": {"lattice_angstrom": [[11.282, -0.037, 0.022], [-0.037, 11.785, -0.108], [0.022, -0.108, 11.49]], "sites_fractional": [["O", 0.004, 0.1383, 0.122], ["Ga", 0.435, 0.0915, 0.5039], ["O", 0.8361, 0.2351, 0.4973], ["O", 0.1079, 0.5986, 0.3527], ["Ga", 0.7401, 0.248, 0.6405], ["O", 0.7867, 0.8673, 0.9138], ["Sc", 0.7041, 0.9654, 0.5078], ["Sc", 0.0337, 0.9893, 0.0274], ["Sc", 0.5497, 0.7438, 0.1627], ["O", 0.8505, 0.6956, 0.0432], ["O", 0.2984, 0.6956, 0.9299], ["Ga", 0.9446, 0.2835, 0.1093], ["O", 0.3455, 0.2177, 0.5354], ["Sc", 0.9089, 0.7344, 0.8725], ["O", 0.2108, 0.4514, 0.8987], ["Sc", 0.8983, 0.7797, 0.5946], ["Ga", 0.2197, 0.7364, 0.6444], ["Sc", 0.2265, 0.29, 0.4389], ["O", 0.4202, 0.9264, 0.9646], ["Sc", 0.4833, 0.3735, 0.7787], ["O", 0.1277, 0.0202, 0.6438], ["O", 0.2347, 0.4517, 0.4833], ["O", 0.6233, 0.1732, 0.1562], ["O", 0.9505, 0.0451, 0.8833], ["O", 0.4196, 0.0561, 0.6632], ["Sc", 0.0733, 0.5196, 0.517], ["O", 0.1973, 0.5847, 0.6643], ["O", 0.4058, 0.0793, 0.1846], ["Sc", 0.8896, 0.9208, 0.3372], ["O", 0.7315, 0.9853, 0.3336], ["O", 0.8844, 0.5596, 0.2562], ["Sc", 0.3677, 0.5453, 0.5411], ["O", 0.9618, 0.86, 0.7468], ["O", 0.2861, 0.4632, 0.1634], ["O", 0.8889, 0.9767, 0.5328], ["O", 0.1906, 0.6591, 0.1235], ["O", 0.2325, 0.8413, 0.7616], ["Ga", 0.7866, 0.591, 0.1387], ["Sc", 0.2244, 0.3103, 0.1695], ["O", 0.9166, 0.9173, 0.1595], ["O", 0.1439, 0.2234, 0.2987], ["Ga", 0.5595, 0.1013, 0.729], ["Ga", 0.143, 0.7153, 0.9858], ["O", 0.0972, 0.7865, 0.552], ["Ga", 0.2271, 0.2965, 0.8895], ["Ga", 0.362, 0.8194, 0.8571], ["Sc", 0.5978, 0.8729, 0.9212], ["O", 0.2287, 0.8325, 0.3342], ["O", 0.5507, 0.8694, 0.5001], ["O", 0.6419, 0.0164, 0.8314], ["O", 0.4687, 0.5886, 0.1304], ["Ga", 0.6841, 0.3239, 0.1527], ["O", 0.6601, 0.1043, 0.5971], ["O", 0.6839, 0.6726, 0.241], ["Sc", 0.2391, 0.1652, 0.6699], ["Ga", 0.6173, 0.4805, 0.537], ["O", 0.8925, 0.2912, 0.9622], ["O", 0.6531, 0.637, 0.5355], ["O", 0.909, 0.6022, 0.5285], ["O", 0.3249, 0.9858, 0.4351], ["Ga", 0.8023, 0.8434, 0.0761], ["Ga", 0.0267, 0.4909, 0.2666], ["O", 0.5066, 0.7952, 0.7872], ["Ga", 0.9562, 0.201, 0.8508], ["Ga", 0.5756, 0.55, 0.0075], ["O", 0.1928, 0.9964, 0.1571], ["O", 0.3508, 0.3054, 0.2991], ["O", 0.047, 0.8336, 0.9617], ["O", 0.998, 0.4032, 0.4014], ["Sc", 0.4057, 0.8057, 0.4199], ["O", 0.8401, 0.7867, 0.4232], ["Sc", 0.5835, 0.7643, 0.6315], ["O", 0.7297, 0.4534, 0.4126], ["Sc", 0.3205, 0.5464, 0.0212], ["Ga", 0.2196, 0.682, 0.2785], ["O", 0.6482, 0.8925, 0.1074], ["Sc", 0.5972, 0.0188, 0.2282], ["O", 0.4872, 0.4732, 0.4378], ["O", 0.6055, 0.2535, 0.7499], ["O", 0.7051, 0.4692, 0.0664], ["Ga", 0.1131, 0.5176, 0.7893], ["O", 0.6014, 0.704, 0.9931], ["Ga", 0.0899, 0.0916, 0.2472], ["Ga", 0.1017, 0.9429, 0.7867], ["O", 0.7354, 0.4139, 0.6444], ["Ga", 0.4829, 0.2204, 0.2598], ["O", 0.5304, 0.1193, 0.3774], ["Ga", 0.8441, 0.3478, 0.3896], ["O", 0.0034, 0.457, 0.6859], ["O", 0.1821, 0.0153, 0.9134], ["O", 0.8658, 0.1671, 0.7159], ["O", 0.5494, 0.3662, 0.2227], ["Sc", 0.3124, 0.0541, 0.0234], ["O", 0.0596, 0.3903, 0.1474], ["O", 0.1096, 0.2289, 0.8037], ["Sc", 0.8135, 0.9776, 0.7782], ["O", 0.468, 0.4673, 0.9261], ["O", 0.2721, 0.226, 0.0233], ["O", 0.3678, 0.6462, 0.3444], ["O", 0.0438, 0.0147, 0.3751], ["Sc", 0.9666, 0.1323, 0.5607], ["O", 0.05, 0.6259, 0.8849], ["O", 0.8292, 0.3096, 0.2253], ["Ga", 0.3215, 0.9613, 0.2636], ["O", 0.115, 0.2217, 0.5565], ["O", 0.835, 0.6574, 0.738], ["Ga", 0.8555, 0.522, 0.662], ["O", 0.4892, 0.487, 0.6576], ["O", 0.3439, 0.2692, 0.781], ["O", 0.3696, 0.7243, 0.5734], ["Sc", 0.4274, 0.4804, 0.2744], ["O", 0.462, 0.8703, 0.2576], ["Sc", 0.1514, 0.931, 0.4835], ["Sc", 0.7776, 0.6257, 0.3958], ["O", 0.7343, 0.8592, 0.653]]}, "run_times": ["r²SCAN and HSE06 on the channel's crystal in our DFT code (8 atoms): 52 s on 16 vCPUs (AMD EPYC).", "melt, quench and vibrations of the glass with PET-MAD, 6 runs (115 atoms): 1,742 to 2,979 s each on 4 vCPUs (AMD EPYC, Intel Xeon).", "r²SCAN relaxation of the glass in our DFT code, 6 runs (115 atoms): 110 to 466 s each on 16 vCPUs (AMD EPYC, Intel Xeon).", "levels of the glass in our DFT code, once with HSE06 and twice with dielectric-dependent PBE0, 6 runs (115 atoms): 327 to 579 s each on 16 vCPUs (AMD EPYC).", "melt and quench of the insulator on the channel with PET-MAD, 10 runs (270 atoms): 795 to 1,734 s each on 16 vCPUs (AMD EPYC, Intel Xeon).", "r²SCAN relaxation of the stack in our DFT code, 10 runs (270 atoms): 288 to 1,091 s each on 16 vCPUs (AMD EPYC, Intel Xeon)."]}